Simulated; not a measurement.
{"formula": "K3ReCl7", "space_group": "Cm", "property": "magnetic ground state among collinear orders", "method": {"name": "r²SCAN+rVV10", "program": "dft", "known_error": "On insulators without a U in our tests, it told rightly whether a magnet has a net moment or is an antiferromagnet in 124 of 135, missed measured ordered moments by 0.4 μB on average, and gave an order to 9 of 22 that really have none. Its competing phases and elements may have used any of our builds. Put on one zero, their energies agreed within 0.13 meV per atom in nine of ten, but about one magnetic run in fifty ended in another state."}, "notes": ["The moments are spins alone, and a site's is that within a sphere whose radius is about 0.4 of its atom's shortest bond. That holds only a third to three quarters of a 4d or 5d ion's spin.", "A label such as Cl1 counts that element's sites, in the structure's order.", "The values with spin–orbit coupling rest on a further run, with no atom moved and the spins started along c. All the others leave it out.", "Without a U, the gap in r²SCAN+rVV10 of a compound with moments on an open d shell can be several times too narrow.", "With spin–orbit coupling a gap in r²SCAN+rVV10 is usually too narrow, so it needn't be nearer the real one than the gap without.", "The magnetic orders were compared without spin–orbit coupling, which is strong on Re, and can change which is lowest."], "caution": "Some of these results are doubtful; see the notes after them.", "structure": {"cell": {"a": 8.729, "b": 9.341, "c": 8.062, "beta": 107.21}, "sites": [["K", "2a", 0, 0, 0], ["K", "4b", 0.0628, 0.2691, 0.5498], ["Re", "2a", 0.4825, 0, 0.0604], ["Cl", "2a", 0.3525, 0, 0.2857], ["Cl", "2a", 0.6137, 0, 0.8444], ["Cl", "2a", 0.8825, 0, 0.6059], ["Cl", "4b", 0.1546, 0.3183, 0.2106], ["Cl", "4b", 0.3072, 0.1768, 0.9004]], "relaxed_in": "r²SCAN+rVV10", "starting_structure": "a calculated one from the Alexandria database"}, "values": {"magnetic_order": "antiferromagnetic", "kind_of_order_is_decided_in_this_method": true, "net_moment_μB_per_formula_unit": 0.0, "site_moments_μB": {"Re": [1.8, -1.8], "Cl1": [0.04, -0.04], "Cl2": [0.04, -0.04], "Cl4": [0.06, -0.06], "Cl5": [0.05, -0.05]}, "with_spin_orbit": {"sizes_of_spin_moments_μB": {"Re": 1.76}}, "without_it_on_the_same_k_points": {"sizes_of_spin_moments_μB": {"Re": 1.8}}, "list_of_orders": [{"order": "the ground state's order (spins opposed in all of the Re–Re pairs at 6.39 Å and all at 8.06 Å)", "energy_meV_per_magnetic_atom": -5.0}, {"order": "spins opposed in all of the Re–Re pairs at 6.39 Å and none at 8.06 Å", "energy_meV_per_magnetic_atom": -4.8}, {"order": "spins opposed in half of the Re–Re pairs at 6.39 Å and all at 8.06 Å", "energy_meV_per_magnetic_atom": -2.7}, {"order": "spins opposed in half of the Re–Re pairs at 6.39 Å and none at 8.06 Å", "energy_meV_per_magnetic_atom": -2.5}, {"order": "parallel spins", "energy_meV_per_magnetic_atom": 0}]}, "ground_state": {"method": "r²SCAN+rVV10", "program": "dft", "energy_above_hull_meV_per_atom": 83}, "notes_on_the_results": {"notes": ["By their coarse meshes of k-points, the list's energies can be several meV off.", "The crystal's relaxation moved far from the starting structure.", "Spins are opposed in all of the Re–Re pairs at 6.39 Å and in all at 8.06 Å. With its spins parallel, the net moment is 3.00 μB per formula unit, which counts the spin outside the spheres too.", "This is the lowest state found from 11 collinear starts. The list's distances and energies, per Re, are from rougher runs with fewer k-points, on the structure relaxed from parallel spins. With the full k-points, and relaxed only where that promised a gain, this state lies 5.0 meV per Re below parallel spins. Relaxing this order promised next to no gain, so its structure is the one to which the parallel start relaxed. The list leaves out further states, from −0.4 up."]}}